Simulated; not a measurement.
{"formula": "BaPrSn2S6", "space_group": "Pmc2_1", "property": "Mössbauer parameters", "of": {"nucleus": "119Sn"}, "method": {"name": "r²SCAN", "program": "our DFT code", "known_error": "In our tests its isomer shifts missed 27 measured ones by 0.12 mm/s on average, and its splittings were typically a quarter off, and too large for tin(II)."}, "notes": ["The parameters are for atoms at rest. Velocities are for the γ ray of 23.87 keV. The splitting has the sign of eQVzz, for the excited level's tabulated quadrupole moment Q of −132 mb (Stone, IAEA, INDC(NDS)-0833, 2021). A site's number counts its element's sites in the structure's order.", "The isomer shift is against CaSnO₃ or SnO₂, from the density at the nucleus by a straight line that is fitted to the measured shifts of 27 sites. How well it ranks similar crystals hasn't been tested. Any hyperfine field from the 4f moments of Pr is left out.", "Spin–orbit coupling is left out, which can move the gradients at and beside Sn. In our tests it moved some heavy elements' by next to nothing, and Bi's in Bi₂Se₃ by over half.", "The remaining notes are on the crystal's structure and ground state.", "Pr is calculated as trivalent, with its 4f electrons held in the core, so their moment and levels are left out. Its PAW file is pslibrary's, regenerated with an added f projector that was set by agreement with VASP.", "The ground state's values with spin–orbit coupling are our DFT code's without it, plus the changes that VASP finds in r²SCAN, since our DFT code can't add it with our PAW files that hold 4f electrons in the core."], "structure": {"cell": {"a": 4.037, "b": 20.239, "c": 12.05}, "sites": [["Ba", "2a", 0, 0.0796, 0], ["Ba", "2a", 0, 0.3639, 0.4368], ["Pr", "2a", 0, 0.1214, 0.365], ["Pr", "2a", 0, 0.4199, 0.0584], ["Sn", "2a", 0, 0.2514, 0.7757], ["Sn", "2b", 0.5, 0.0899, 0.6755], ["Sn", "2b", 0.5, 0.25, 0.1855], ["Sn", "2b", 0.5, 0.4231, 0.7349], ["S", "2a", 0, 0.015, 0.7403], ["S", "2a", 0, 0.1649, 0.6038], ["S", "2a", 0, 0.2584, 0.0655], ["S", "2a", 0, 0.4911, 0.7813], ["S", "2b", 0.5, 0.0423, 0.4796], ["S", "2b", 0.5, 0.1233, 0.1863], ["S", "2b", 0.5, 0.1592, 0.8472], ["S", "2b", 0.5, 0.2321, 0.3867], ["S", "2b", 0.5, 0.3176, 0.6357], ["S", "2b", 0.5, 0.3629, 0.915], ["S", "2b", 0.5, 0.3727, 0.2216], ["S", "2b", 0.5, 0.475, 0.5392]], "relaxed_in": "r²SCAN", "starting_structure": "a measured one from the Crystallography Open Database"}, "values": {"sites": {"Sn1": {"isomer_shift_mm_per_s": 3.91, "quadrupole_splitting_mm_per_s": 0.42, "Vzz_1e21_V_per_m2": -5.07, "asymmetry": 0.12, "Vzz_axis": "towards a neighbouring S"}, "Sn2": {"isomer_shift_mm_per_s": 1.19, "quadrupole_splitting_mm_per_s": 0.72, "Vzz_1e21_V_per_m2": -8.37, "asymmetry": 0.5, "Vzz_axis": "towards a neighbouring S"}, "Sn3": {"isomer_shift_mm_per_s": 1.24, "quadrupole_splitting_mm_per_s": -0.47, "Vzz_1e21_V_per_m2": 5.54, "asymmetry": 0.29, "Vzz_axis": "along a"}, "Sn4": {"isomer_shift_mm_per_s": 1.25, "quadrupole_splitting_mm_per_s": -0.79, "Vzz_1e21_V_per_m2": 9.31, "asymmetry": 0.34, "Vzz_axis": "along a"}}, "mean_isomer_shift_mm_per_s": 1.9}, "ground_state": {"method": "r²SCAN", "program": "our DFT code", "energy_above_hull_meV_per_atom": 0, "magnetic_order_without_4f_moments": "none"}, "notes_on_the_results": {"notes": ["By Löwdin's projections, Sn2's valence shell holds 1.19 s and 1.94 p electrons, of which the p orbital along the axis of Vzz holds 0.66 electrons, and the two across it 0.64 each on average; Sn3's valence shell holds 1.17 s and 2.00 p electrons, of which the p orbital along the axis of Vzz holds 0.66 electrons, and the two across it 0.67 each on average; Sn4's valence shell holds 1.17 s and 1.97 p electrons, of which the p orbital along the axis of Vzz holds 0.63 electrons, and the two across it 0.67 each on average. These counts move charge from anions to cations, so they compare only between sites with like neighbours, and to about 0.03 electron. In our tests an imbalance of under 0.2 electron followed the gradient poorly. In a few test crystals an s electron was worth about +3.6 mm/s of shift, and a p electron −0.4.", "The remaining notes are on the crystal's structure and ground state.", "At its size, the gap in r²SCAN is typically 20 to 40% too narrow, by our tests, and can be under half the real one."]}, "run_times": {"this_property": ["Our DFT code, r²SCAN single point with electric field gradients (40 atoms, 40 k-points): 57 s on 16 vCPUs (AMD EPYC).", "Our DFT code, r²SCAN single point (40 atoms, 40 k-points): 79 s on 16 vCPUs (AMD EPYC).", "Together these used 36 vCPU-minutes."]}}